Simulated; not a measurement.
{"material": "amorphous Hf₇₀Sc₃₀ oxynitride with 50% N", "nominal_atomic_percent": {"Hf": 28.23, "N": 29.84, "O": 29.84, "Sc": 12.1}, "how_its_cells_were_made": "The learned potential PET-MAD-S 1.6 cooled 6 melts of about 101 atoms (starting temperature 4200 to 4500 K) at 96 to 300 K/ps, with its pressure corrected to DFT's, to 45% of their starting temperature, and then to 300 K in a few ps. VASP, in r²SCAN+rVV10 without spin, then relaxed each glass's atoms and volume at 0 K. Springs kept the hot anions from pairing. So fast a quench leaves more disorder than a real glass has, and the composition may really crystallise or unmix.", "cell": "Number 6 of 6. One cell's values scatter about the glass's.", "atoms_in_the_cell": {"Hf": 28, "N": 30, "O": 29, "Sc": 12}, "structure": {"method": "A learned potential's quench, last relaxed in r²SCAN+rVV10 by our DFT code.", "cubic_cell_side_angstrom": 10.781, "positions_angstrom": {"Hf": [[6.79, 9.28, 3.56], [3.71, 0.13, 2.93], [2.98, 8.21, 0.24], [2.49, 5.29, 5.35], [8.51, 6.67, 2.54], [2.5, 3.32, 2.5], [6.44, 6.32, 4.81], [2.67, 6.8, 7.98], [0.35, 8.69, 8.92], [5.57, 5.6, 7.65], [9.95, 0.88, 3.39], [4.82, 3.09, 4.79], [10.16, 3.14, 0.53], [8.23, 5.29, 9.97], [9.35, 0.84, 6.52], [3.75, 6.66, 2.87], [1.38, 0.18, 0.7], [0.48, 6.06, 0.62], [1.26, 9.94, 6.04], [9.76, 7.09, 5.46], [9.96, 4.0, 3.99], [3.64, 10.29, 8.69], [6.3, 0.09, 6.98], [6.71, 2.7, 9.29], [4.12, 8.5, 5.52], [9.16, 9.44, 1.34], [7.7, 3.51, 6.44], [6.13, 10.68, 10.48]], "N": [[6.0, 1.92, 0.4], [4.67, 9.3, 10.29], [2.79, 1.43, 1.47], [1.23, 5.76, 6.88], [9.47, 2.6, 2.41], [4.89, 3.77, 8.98], [7.49, 4.48, 8.22], [7.41, 8.26, 1.66], [1.92, 9.85, 9.79], [0.09, 10.37, 2.19], [1.48, 7.07, 9.8], [4.44, 6.87, 1.0], [1.13, 3.75, 4.24], [4.42, 6.65, 9.03], [10.63, 10.49, 7.71], [1.05, 4.19, 1.2], [3.27, 3.55, 6.21], [3.29, 1.86, 4.02], [10.78, 1.43, 10.35], [8.0, 1.68, 7.81], [6.1, 4.52, 5.81], [8.27, 10.66, 3.17], [4.04, 6.48, 6.33], [2.63, 9.46, 1.84], [4.0, 4.74, 3.55], [5.2, 7.73, 3.92], [9.74, 9.22, 10.16], [7.19, 5.31, 3.19], [8.1, 7.67, 4.44], [5.28, 0.9, 8.8]], "O": [[10.28, 4.89, 9.6], [9.28, 5.45, 1.02], [4.81, 9.43, 7.27], [2.84, 1.65, 9.24], [1.93, 6.93, 1.77], [10.28, 7.74, 1.79], [8.07, 10.09, 6.32], [8.99, 2.38, 5.11], [5.63, 10.61, 2.24], [5.59, 10.11, 5.03], [0.16, 8.62, 4.93], [3.95, 3.88, 1.09], [7.6, 7.14, 9.52], [8.28, 3.22, 10.5], [6.79, 7.07, 6.82], [2.27, 8.67, 7.31], [2.42, 7.21, 4.32], [8.07, 0.25, 0.46], [0.28, 0.7, 5.12], [6.42, 5.26, 0.23], [10.17, 6.0, 3.74], [2.76, 9.82, 4.62], [9.8, 7.64, 7.46], [9.26, 4.88, 5.94], [2.48, 0.67, 6.96], [6.14, 2.66, 3.24], [7.26, 9.96, 8.87], [0.25, 2.63, 7.23], [5.71, 1.94, 6.3]], "Sc": [[7.94, 8.28, 7.94], [7.18, 1.41, 2.11], [1.14, 8.47, 2.98], [1.03, 1.31, 8.52], [1.86, 2.22, 5.49], [4.4, 5.24, 10.45], [6.09, 7.57, 0.09], [10.59, 4.57, 7.6], [5.88, 4.27, 2.06], [4.03, 2.41, 7.71], [4.03, 2.23, 10.74], [9.12, 0.28, 9.51]]}}, "density": {"method": "The volume that VASP's r²SCAN+rVV10 gave after the learned potential's quench.", "known_error": "It was 4% from the measured density (root mean square) in 45 oxide glasses and dense films.", "g_per_cm3": 8.51}, "thermal_conductivity": {"method": "Calculated by the harmonic theory of Allen and Feldman, in r²SCAN+rVV10 without spin, by our plane-wave PAW DFT code. That relaxed the cell's atoms again at its volume, to 0.003 eV/Å, and found its force constants by perturbation theory, at 500 eV and Γ. They were interpolated to 4×4×4 wavevectors, with the long-ranged forces of the Born charges. A mode's diffusivity sums its couplings to the others by the heat flux, and we gave that sum's delta function a Gaussian's standard deviation of 1.2 meV, which is four spacings of the lower half of the modes. The modes have Bose–Einstein statistics, and the structure is frozen at every temperature. Anharmonicity, the long free paths of sound waves, any electrons' heat and a film's interfaces are left out.", "known_error": "It usually reads low, and it failed its check on films. For about 55 bulk oxide glasses at room temperature, it gave a median 0.8 of the measured value, and 0.65 to 1.1 for eight in ten. About a quarter of those were measured as diffusivities, which we multiplied by our own heat capacities. For 19 oxide and nitride films the median was 0.8 too, but that range was 0.5 to 1.6, and it predicted the changes between one laboratory's films no better than assuming none. In–Zn and In–Ga–Zn oxides read 0.45 to 0.75, and no oxide of Hf or Zr could be checked. Other temperatures are nearly unchecked, and the cold values can be much lower still, as Si₃N₄'s was at 100 K.", "at_300_k_w_per_m_k": 0.831, "along_x_y_and_z_at_300_k_w_per_m_k": [0.86, 0.829, 0.803], "by_temperature_w_per_m_k": {"100 K": 0.416, "150 K": 0.567, "200 K": 0.683, "250 K": 0.769, "300 K": 0.831, "400 K": 0.909, "500 K": 0.953, "600 K": 0.98}}, "dielectric_response": {"method": "Perturbation theory in r²SCAN+rVV10 by our DFT code, on a shifted 2×2×2 mesh, with the ions' part from the harmonic modes at Γ. One soft mode can dominate that part in a cell.", "known_error": "These weren't themselves checked against measurements. In 356 oxide cells both constants were a median 2% above those of a method in VASP, whose static constant erred by about 25% against measured oxides. That one was 1.6 to 1.8 times too high for five of nine films with much La or Zr, and only 0.4 to 0.6 of the four highest measured constants, those of Nb₂O₅, SrTa₂O₆, LaLuO₃ and a bismuth borate.", "electronic_dielectric_constant": 6.06, "static_dielectric_constant": 25.0, "mean_born_charges_e": {"Hf": 4.84, "N": -3.36, "O": -2.74, "Sc": 3.73}}, "notes_on_the_results": {"remarks": ["4 of the 6 melts showed Bragg peaks at first, and ended amorphous only when cooled again, faster."]}, "run_times": ["r²SCAN+rVV10 relaxation, perturbation theory with a field and Allen–Feldman sums in our DFT code (99 atoms): 1,009 s on 16 vCPUs (AMD EPYC)."]}